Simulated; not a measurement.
{"formula": "ScCoNi2C", "space_group": "P4/mmm", "property": "optical response and colour of a metal", "method": {"name": "r²SCAN", "program": "dft", "known_error": "In our tests on 21 metals, its reflectance near 633 nm missed the measured one by 4 percentage points in the median, but by 19 to 28 in copper, TiN and AuAl₂, and in an earlier test by 38 in VN."}, "notes": ["The spectrum is that of independent particles, without local fields or spin–orbit coupling. The free electrons' damping isn't calculated, but taken as 0.1 eV. The transitions between bands are smeared by 0.1 eV, and their lifetimes, which would smooth peaks and dips, are left out.", "A reflectance is a flat surface's at normal incidence, and the colour is that of its mirror reflection in daylight. They and ε are means over polarisations. The film is free-standing and has that mean ε, and the sunlight is AM1.5G. The sphere is far smaller than the wavelength, and a value for a range is a mean over photon energy.", "These are the figures of the magnetic order that is given, and can change much with that order. The plasma energy and colour can be far off if the moments are false.", "The lowest plasmon is taken as the first energy at which ε₁ rises through zero with an ε₂ under 2, or under 5 if that zero is sharp. The strongest peak of energy loss can lie far higher. Over 8 eV ε₁ often grazes zero, so the plasmon can be many eV wide, and another zero could have counted. Its energy hasn't been tested against measurement.", "The remaining notes are on the crystal's structure and ground state.", "r²SCAN puts the magnetic metals Cr, Fe and Co too low in energy beside many of their compounds, so one that has been made can seem unstable, most of all where that element is among its competing phases.", "r²SCAN can give a metal moments that are too large, or that the real one lacks, and can choose the wrong order."], "structure": {"cell": {"a": 3.853, "c": 3.819}, "sites": [["Sc", "1a", 0, 0, 0], ["Co", "1c", 0.5, 0.5, 0], ["Ni", "2e", 0, 0.5, 0.5], ["C", "1d", 0.5, 0.5, 0.5]], "relaxed_in": "r²SCAN", "starting_structure": "a calculated one from the Alexandria database"}, "values": {"unscreened_plasma_energy_of_free_electrons_eV": 2.94, "polarisation_of_plasmon_and_onset": "none, as they are those of the mean ε", "lowest_plasmon_eV": 10.63, "interband_onset_eV": null, "reflectance_percent": {"450 nm": 43, "550 nm": 44, "633 nm": 46, "650 nm": 46}, "permittivity_at_633_nm": {"ε1": 5.4, "ε2": 15}, "interband_ε2": {"0.5 eV": 30, "0.75 eV": 23, "1 eV": 22, "1.25 eV": 21, "1.5 eV": 18, "2 eV": 15, "3 eV": 12, "5 eV": 9.4}, "colour_CIELAB": {"L*": 72, "a*": 1, "b*": 2, "C*": 2}, "sunlight_absorbed_by_an_opaque_piece_percent": 52, "daylight_through_a_10_nm_film_percent": 30, "width_of_hyperbolic_range_eV": 0.0, "absorption_of_a_small_sphere_in_water_um2_per_um3": {"400 to 700 nm": 14, "700 to 1350 nm": 6.1}, "mean_interband_ε2_from_800_to_2500_nm": 22}, "ground_state": {"method": "r²SCAN", "program": "dft", "energy_above_hull_meV_per_atom": 83, "magnetic_order": "ferromagnetic"}, "notes_on_the_results": {"notes": ["The free electrons' plasma energy is 2.94 eV (2.9 across c and 3.0 along c). The mean ε₁ first rises through zero at 0.72 eV, but with an ε₂ of 25 that is too damped to count as a plasmon. The lowest zero that is sharp, or has little loss, is the plasmon at 10.63 eV.", "Up to 8 eV, the mean ε₂ of the transitions between bands has a local peak of 9.3 at 7.3 eV. It is already over 1 at 0.3 eV, the lowest energy that is looked at, so no onset is given. A clear window, in which it stays under 1 just above the plasmon, is looked for only where the plasmon lies under 5 eV.", "At 633 nm, depending on the polarisation, it reflects 48% across c and 41% along c, a contrast of 7 points.", "The absorption of a small sphere of it in water has no strong, clear peak between 0.5 and 5 eV, but rises to 55 μm² per μm³ by 5 eV. The sphere's plasmon needs ε₁ near −3.5 and a small ε₂.", "From 5.89 eV to 6.67 eV, ε₁ is negative for one polarisation and positive for another, and that is the widest of several such stretches. But to count as hyperbolic it has to be larger in size than ε₂ in both, and no such range is 0.05 eV wide. Within that stretch it comes nearest at 6.52 eV, where ε is 1.4 + 6.0i across c and −0.61 + 6.2i along c."]}, "run_times": {"this_property": ["r²SCAN single point with independent-particle optics (5 atoms, 1,458 k-points, 78 bands, k·p interpolation between the k-points, spin-polarised): 2.2 min on 4 vCPUs (Intel Xeon)."]}}